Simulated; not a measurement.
{"formula": "Ba2AgAu3As4", "space_group": "P-4m2", "property": "plasma frequency and Fermi velocity", "method": {"name": "r²SCAN", "program": "The DFT code and BoltzTraP2 26.3.1", "known_error": "In our tests on 28 metals, its plasma frequencies missed the measured ones by 13% in the median and were mostly too high, most of all in the magnets Fe and FeSn, at 1.7 and 2.6 times the measured."}, "notes": ["BoltzTraP2 interpolated the bands from 594 irreducible k-points. The sums over the Fermi surface are at 300 K, without spin–orbit coupling. The plasma frequency is Drude's, unscreened. All electrons are taken to have one mean free path λ, which isn't calculated. Correlations that make electrons heavier are left out."], "structure": {"cell": {"a": 4.711, "c": 10.486}, "sites": [["Ba", "2g", 0, 0.5, 0.2513], ["Ag", "1a", 0, 0, 0], ["Au", "1b", 0.5, 0.5, 0], ["Au", "2g", 0, 0.5, 0.6171], ["As", "1c", 0.5, 0.5, 0.5], ["As", "1d", 0, 0, 0.5], ["As", "2g", 0, 0.5, 0.8665]], "relaxed_in": "r²SCAN", "starting_structure": "a calculated one from the Alexandria database"}, "values": {"plasma_frequency_eV": 3.73, "rms_fermi_velocity_1e5_m_per_s": 5.39, "resistivity_times_mean_free_path_1e-16_ohm_m2": 20.9, "lowest_plasma_frequency_eV": 2.04, "highest_plasma_frequency_eV": 4.34, "resistivity_times_mean_free_path_along_best_axis_1e-16_ohm_m2": 15.9, "resistivity_times_mean_free_path_along_worst_axis_1e-16_ohm_m2": 56.4}, "ground_state": {"method": "r²SCAN", "program": "dft", "energy_above_hull_meV_per_atom": 60, "magnetic_order": "none"}, "notes_on_the_results": {"notes": ["The plasma frequency is 4.34 eV in the ab plane and 2.04 along c, with a root mean square of 3.73. On their own k-mesh, these sums have 0.43 states per eV and atom at the Fermi level.", "The resistivity times λ is 15.9 × 10⁻¹⁶ Ω m² in the ab plane and 56.4 along c, with a harmonic mean of 20.9."]}, "run_times": {"this_property": ["r²SCAN single point with band energies (10 atoms, 196 k-points, bands at 40 k-points): 35 s on 4 vCPUs (AMD EPYC).", "r²SCAN single point with band energies, 6 runs (10 atoms, 196 k-points): from 18 s (bands at 105 k-points) to 44 s (bands at 320 k-points) on 16 vCPUs (AMD EPYC), summing to 3.6 min.", "BoltzTraP2, band interpolation and Boltzmann transport, 4 runs (10 atoms, 6 bands): from 3 s (105 irreducible k-points) to 5 s (594 irreducible k-points) on 4 vCPUs (Intel Xeon), summing to 16 s.", "Together these used 60 vCPU-minutes."]}}